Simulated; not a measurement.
{"formula": "C12H16Cl4N2O6Pd", "space_group": "P-1", "property": "band gap", "method": {"name": "HSE06, without phonons or spin–orbit coupling, but for the values that name the coupling", "program": "dft", "known_error": ""}, "notes": ["If this gap lies between the filled and the empty d levels of Pd, excitations within that shell can absorb light far below it.", "Coordinates of k are in the reciprocal axes of the conventional cell."], "values": {"band_gap_eV": 3.07, "gap_type": "indirect, but nearly direct", "valence_top_at": "zone-boundary point k = (0.5, 0, 0)", "conduction_bottom_at": "zone-boundary point k = (0, 0.5, −0.5)", "least_direct_gap_eV": 3.1, "least_direct_gap_at": "zone-boundary point k = (0, 0.5, −0.5)", "band_gap_with_spin_orbit_eV": 3.0}, "structure": {"cell": {"a": 6.945, "b": 8.378, "c": 8.64, "alpha": 85.4, "beta": 71.99, "gamma": 67.14}, "sites": [["N", "2i", 0.4534, 0.1721, 0.7878], ["H", "2i", 0.0432, 0.5503, 0.7945], ["H", "2i", 0.1753, 0.0462, 0.6041], ["H", "2i", 0.3181, 0.7248, 0.712], ["H", "2i", 0.3456, 0.6875, 0.5298], ["H", "2i", 0.383, 0.4136, 0.8831], ["H", "2i", 0.3525, 0.4085, 0.3757], ["H", "2i", 0.4076, 0.8812, 0.1752], ["H", "2i", 0.4849, 0.0689, 0.3025], ["Pd", "1a", 0, 0, 0], ["C", "2i", 0.0888, 0.3068, 0.6903], ["C", "2i", 0.1138, 0.6227, 0.3616], ["C", "2i", 0.1439, 0.4133, 0.7698], ["C", "2i", 0.2191, 0.1308, 0.6627], ["C", "2i", 0.3292, 0.3414, 0.819], ["C", "2i", 0.4046, 0.0658, 0.713], ["O", "2i", 0.1781, 0.7186, 0.4124], ["O", "2i", 0.2089, 0.4535, 0.3466], ["O", "2i", 0.4235, 0.698, 0.6036], ["Cl", "2i", 0.1177, 0.1211, 0.1663], ["Cl", "2i", 0.2948, 0.7389, 0.9832]], "relaxed_in": "r²SCAN+rVV10", "starting_structure": "a measured one from the Crystallography Open Database"}, "ground_state": {"method": "r²SCAN+rVV10", "program": "dft", "energy_above_hull_meV_per_atom": 150, "band_gap_eV": 1.93, "magnetic_order": "none"}, "notes_on_the_results": {"notes": ["The gap with spin–orbit coupling is HSE06's, less the 0.07 eV that the coupling takes from the gap in r²SCAN on this structure.", "The remaining notes are on the crystal's structure and ground state.", "Its volume ends 5% smaller than in the measured structure from which it began. The calculation leaves out thermal and zero-point expansion."]}, "run_times": {"this_property": ["HSE06 single point with band energies (41 atoms, 24 k-points, bands at 5 k-points): 17 s on 32 vCPUs (AMD EPYC).", "r²SCAN single point, 2 runs (41 atoms): 6 s (24 k-points) and 20 s (96 k-points) on 16 vCPUs.", "r²SCAN single point with band energies, 3 runs (41 atoms, 24 k-points): from 10 s (bands at 30 k-points) to 42 s (bands at 104 k-points) on 16 vCPUs, summing to 63 s.", "r²SCAN+SOC single point with band energies (41 atoms, 24 k-points, with a search for the band edges over many further k-points): 26 s on 16 vCPUs (Intel Xeon).", "Together these used 40 vCPU-minutes.", "Of these, the runs added for a study of the band edges with spin–orbit coupling (methods run: r²SCAN, r²SCAN+SOC) used 31 vCPU-minutes.", "A calculation may also rest on runs that weren't added for it."]}}